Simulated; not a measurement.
{"what": "The passage of one Ir atom through monolayer h-BN with a six-atom hole (one ring) whose 6 rim atoms each carry one H.", "series": ["Metals through monolayer h-BN with a six-atom hole (one ring) whose 6 rim atoms each carry one H (the metal changes)", "Ir through openings in monolayer h-BN (the opening changes)", "Ir through sheets with a six-atom hole (one ring) whose 6 rim atoms each carry one H (the sheet changes)"], "method": "Plane-wave PAW DFT in our DFT code, with a smooth cutoff about 570 eV, Gaussian smearing of 0.01 eV, a dipole correction and a search for lower electronic states at each minimum and top. Structures, and every value that names no other method, are from r²SCAN+rVV10 on Γ alone, at its own lattice constant. The values of HSE06+rVV10, rev-vdW-DF2, RPBE are single points at those structures, and not their own minima or saddles. HSE06's rVV10 has our DFT code's own fitted damping. RPBE has no dispersion. The periodic cell is neutral, with one guest, and the sheet free-standing, with no substrate, metal film or field. Energies are static, with no zero-point or thermal terms, and with collinear spin and no spin–orbit coupling.", "search": "The learned potential PET-MAD-S 1.6 proposed the structures: it dropped the atom on up to ten spots of each face (or of one, where they're alike) and put it at 16 random places in the sheet, all within 3.5 Å of the defect's middle, and relaxed 1 way through, of which 1 had its minima relaxed in DFT. The minima and tops given here were then relaxed in r²SCAN+rVV10, with every atom free and the cell fixed, the tops by a climbing elastic band. The atom was also dropped into the widest channel in r²SCAN+rVV10 itself. The path is the lowest over all those hops, which may be joined through copies by symmetry. Hops that looked far lower than the highest weren't climbed. No path was tried on which the atom stays behind in place of one of the sheet's, so a lower route may exist.", "lab_check": "The barriers are unchecked, as we found no measured one for a metal's passage through a known opening. Against related measurements, mostly on supported sheets or bulk crystals, r²SCAN+rVV10 missed two of our marks. Taking a top under the free atom's energy plus 0.3 eV as passable, it gave 4 of 5 reported outcomes (3 of them inferred with DFT's help), but not the only one that was blocked, Au at bilayer silica. For K on graphene it gave a binding 46% (0.46 eV) stronger, and a height just over 7% lower, than those on graphite, against marks of 25% and 7%. It met our marks on 6 bond lengths in graphene's holes (1.2% off on average; 4 are EXAFS fits of N-doped carbon powders) and on adatoms' sites and magnetism (5 of 6 right, but not Co's site).", "known_errors": "The search can miss a lower path or minimum. A second one, with other random starts and twice the effort, moved 5 of 58 random cases' barriers by over 0.1 eV: one down by 0.4 eV (53%), and four up by 8 to 14%. Another learned potential led DFT to a barrier over 0.1 eV lower in 2 of 27 (by 4 to 5%), and to such a deeper minimum in 1 of 28 (by 7% of its binding). Cells about twice as large moved 10 barriers by 0.05 eV on average (1.5% of their mean, but 45% of the smallest), and their binding energies by up to 7%, though the cases that depend most on the k-mesh weren't among them. In 4 cases VASP, on the same structures, differed by up to 0.02 eV in the barrier (at most 8%) and up to 0.13 eV in the binding energy (29% of that one).", "definitions": "A minimum counts if the guest has pulled none of the sheet's atoms from its place and lies within 4.3 Å of the defect's axis, or else only where no other was found. A landing is the lowest such one that an atom dropped from that side relaxed into, which can lie within the sheet, or at which the proposed paths stopped at over 0.5 Å from the middle on that side, if the way from there has the same top. A barrier is the path's top over that landing, so it leaves out the energy to get away again afterwards. The binding energy is the free atom's and the empty sheet's, less that of the deepest minimum that counts, which needn't lie on the path. A height is over the sheet's middle plane, as that lies about the atom. The solid metal is fcc Ir.", "doubts": ["Some of these results are doubtful; see the notes after them."], "empty_sheet": {"cell": "B33N33H6", "unstrained_lattice_constant_A": 2.499, "faces_are_alike": true, "widest_straight_channel_radius_to_the_nuclei_A": 1.73, "buckling_A": 0.03, "cell_moment_muB": {"r²SCAN+rVV10": 0.0, "HSE06+rVV10": 0.0, "rev-vdW-DF2": 0.0, "RPBE": 0.0}, "highest_filled_and_lowest_empty_level_from_the_upper_vacuum_eV": {"r²SCAN+rVV10": [-6.09, -1.19], "HSE06+rVV10": [-6.64, -1.07]}, "about": "This is the lowest form that was found from starts near the plain cut. One whose atoms have hopped to other sites could be lower.", "largest_move_as_the_opening_relaxed_A": 0.18}, "free_atom_moment_muB": {"r²SCAN+rVV10": 3.0, "HSE06+rVV10": 3.0, "rev-vdW-DF2": 3.0, "RPBE": 3.0}, "outcome": "A trap lies on the path, out of which the atom has to climb about 2.3 eV in r²SCAN+rVV10, more than the barrier from above. A negative barrier means that those single points put the top's structure under the landing's, so that they show no barrier at that structure. In r²SCAN+rVV10 the cell's moment is 3 μB at the upper landing and 1 at the top, so the barrier assumes that the spin changes freely on the way. In r²SCAN+rVV10 the opening holds the atom 0.3 eV more tightly than the perfect sheet does, so getting away costs more than passing.", "energies": {"barrier_from_above_eV": {"r²SCAN+rVV10": 0.01, "HSE06+rVV10": -0.1, "rev-vdW-DF2": -0.25, "RPBE": -0.21}, "binding_energy_eV": {"r²SCAN+rVV10": 1.38, "HSE06+rVV10": 1.14, "rev-vdW-DF2": 1.31, "RPBE": 0.64}, "top_over_the_free_atom_eV": {"r²SCAN+rVV10": -1.37, "HSE06+rVV10": -1.24, "rev-vdW-DF2": -1.56, "RPBE": -0.85}, "deepest_minimum_over_the_solid_metal_eV": {"r²SCAN+rVV10": 6.21}, "top_over_the_solid_metal_eV": {"r²SCAN+rVV10": 6.21}, "deepest_minimum_over_an_adatom_on_the_perfect_sheet_eV": {"r²SCAN+rVV10": -0.31, "HSE06+rVV10": -0.24, "rev-vdW-DF2": -0.32, "RPBE": -0.41}, "top_over_an_adatom_on_the_perfect_sheet_eV": {"r²SCAN+rVV10": -0.3, "HSE06+rVV10": -0.34, "rev-vdW-DF2": -0.57, "RPBE": -0.62}}, "agreement": {"barrier_from_above": "The 4 functionals span 0.26 eV, and differ in sign.", "binding_energy": "The 4 functionals span 0.74 eV (54% of r²SCAN+rVV10's value), and agree on the sign.", "top_over_the_free_atom": "The 4 functionals span 0.71 eV (52% of r²SCAN+rVV10's value), and agree on the sign."}, "landing_from_above": {"height_A": 1.64, "nearest_neighbours_A": {"H": [1.84], "B": [2.09]}, "guest_hirshfeld_moment_muB": 2.54, "guest_bader_charge_e": -0.08, "largest_move_of_a_sheet_atom_A": 0.81, "cell_moment_muB": {"r²SCAN+rVV10": 3.0, "HSE06+rVV10": 3.0, "rev-vdW-DF2": 1.0, "RPBE": 3.0}, "highest_filled_and_lowest_empty_level_from_the_upper_vacuum_eV": {"r²SCAN+rVV10": [-4.84, -3.82], "HSE06+rVV10": [-4.96, -3.32]}}, "top_of_the_path": {"height_A": 1.51, "nearest_neighbours_A": {"H": [1.79], "B": [2.1]}, "guest_hirshfeld_moment_muB": 0.93, "guest_bader_charge_e": -0.09, "largest_move_of_a_sheet_atom_A": 0.82, "cell_moment_muB": {"r²SCAN+rVV10": 1.0, "HSE06+rVV10": 1.0, "rev-vdW-DF2": 1.0, "RPBE": 1.0}, "highest_filled_and_lowest_empty_level_from_the_upper_vacuum_eV": {"r²SCAN+rVV10": [-4.51, -3.69], "HSE06+rVV10": [-4.91, -3.34]}, "energy_of_bending_the_sheet_alone_eV": 0.66}, "lower_minimum_with_an_atom_of_the_sheet_out_of_its_place": {"under_the_deepest_that_counts_eV": 2.34, "height_A": -0.05, "from_the_axis_A": 1.14, "nearest_neighbours_A": {"H": [1.56, 1.59], "N": [1.96], "B": [2.07]}, "sheet_bonds_opened": ["H–N from 1.00 to 3.09 Å", "B–H from 1.20 to 2.77 Å"]}, "path": {"about": "From above to below, in r²SCAN+rVV10. Energies count from the landing from above, and the images' include the smearing's entropy.", "steps": [{"minimum_eV": 0.0, "height_A": 1.64, "nearest_neighbours_A": {"H": [1.84], "B": [2.09]}}, {"hop": "climbed", "top_eV": 0.01, "images_height_A": [1.64, 1.51, 1.23, 1.04, 0.69, 0.52, 0.21, 0.03, -0.04], "images_eV": [0.0, 0.01, -1.01, -1.26, -1.35, -1.41, -1.51, -1.57, -1.6], "images_cell_moment_muB": [3.0, 1.0, 1.0, 1.0, 1.0, 1.0, 1.0, 1.0, 1.0]}, {"minimum_eV": -1.6, "height_A": -0.04, "nearest_neighbours_A": {"H": [1.56], "B": [2.03], "N": [2.19]}}, {"hop": "climbed", "top_eV": -1.32, "images_height_A": [-0.05, -0.64, -0.98, -0.72, -0.68, -0.64, -0.4, -0.21, -0.05], "images_eV": [-1.6, -1.32, -1.53, -1.75, -1.78, -1.77, -1.47, -2.3, -2.34], "images_cell_moment_muB": [1.0, 1.0, 1.0, 1.0, 1.0, 1.0, 1.0, 1.0, 1.0], "its_dips_relaxed": [{"minimum_eV": -1.78, "height_A": -0.68, "nearest_neighbours_A": {"H": [1.57], "B": [2.01], "N": [2.22]}}]}, {"minimum_eV": -2.34, "height_A": -0.05, "nearest_neighbours_A": {"H": [1.56, 1.59], "N": [1.96], "B": [2.07]}}, {"hop": "climbed", "top_eV": -1.26, "images_height_A": [-0.05, -0.25, -0.66, -0.81, -1.24, -1.49, -1.17, -0.67, -0.66], "images_eV": [-2.34, -2.15, -1.77, -1.75, -1.55, -1.26, -1.56, -1.77, -1.78], "images_cell_moment_muB": [1.0, 1.0, 1.0, 1.0, 1.0, 1.0, 1.0, 1.0, 1.0]}, {"minimum_eV": -1.78, "height_A": -0.66, "nearest_neighbours_A": {"H": [1.57], "B": [2.01], "N": [2.22]}}, {"hop": "climbed", "top_eV": -1.27, "images_height_A": [-0.67, -0.74, -1.06, -1.25, -1.36, -1.13, -0.67, -0.15, 0.04], "images_eV": [-1.78, -1.76, -1.69, -1.5, -1.34, -1.27, -1.35, -1.53, -1.6], "images_cell_moment_muB": [1.0, 1.0, 1.0, 1.0, 1.0, 1.0, 1.0, 1.0, 1.0]}, {"minimum_eV": -1.6, "height_A": 0.04, "nearest_neighbours_A": {"H": [1.56], "B": [2.03], "N": [2.19]}}, {"hop": "a copy of another by symmetry", "top_eV": 0.01, "images_height_A": [0.04, -0.03, -0.21, -0.52, -0.69, -1.04, -1.23, -1.51, -1.64], "images_eV": [-1.6, -1.57, -1.51, -1.41, -1.35, -1.26, -1.01, 0.01, 0.0], "images_cell_moment_muB": [1.0, 1.0, 1.0, 1.0, 1.0, 1.0, 1.0, 1.0, 3.0]}, {"minimum_eV": 0.0, "height_A": -1.64, "nearest_neighbours_A": {"H": [1.84], "B": [2.09]}}], "crosses_this_far_from_the_axis_A": 1.0, "higher_paths_tops_eV": [0.46]}, "structures": {"about": "Cartesian positions in Å, from r²SCAN+rVV10, of the guest and of 24 of the sheet's atoms about its way.", "cell": [[14.996, 0.0, 0.0], [-7.498, 12.987, 0.0], [0.0, 0.0, 14.0]], "empty": ["B -1.25 3.62 0.00", "N 0.00 2.95 0.00", "N -1.25 5.06 0.00", "N 2.56 -1.48 0.01", "B 2.53 1.46 0.01", "N 3.75 0.73 0.01", "B 1.25 3.62 0.00", "N 2.51 2.89 0.01", "B 3.76 -0.72 0.01", "N -3.75 0.73 -0.01", "B -2.51 -2.89 -0.01", "N -1.25 -3.62 -0.01", "B -3.76 -0.72 -0.01", "N -2.56 -1.48 -0.02", "B -2.53 1.46 -0.01", "B -3.76 3.61 0.00", "N -2.51 2.89 0.00", "B 0.00 -2.92 0.00", "H 0.00 -1.73 -0.01", "H -1.69 -0.97 -0.02", "H -1.50 0.86 -0.01", "H 0.00 1.95 0.01", "H 1.50 0.86 0.01", "H 1.69 -0.97 0.02"], "landing_from_above": ["Ir -0.91 1.58 1.50", "B -1.27 3.64 -0.26", "N 0.00 2.96 -0.44", "N -1.26 5.07 -0.15", "N 2.55 -1.47 0.00", "B 2.54 1.46 -0.33", "N 3.75 0.73 -0.17", "B 1.26 3.63 -0.29", "N 2.51 2.89 -0.29", "B 3.75 -0.72 -0.08", "N -3.75 0.72 0.17", "B -2.51 -2.90 0.28", "N -1.25 -3.62 0.26", "B -3.76 -0.73 0.24", "N -2.57 -1.49 0.38", "B -2.52 1.46 0.17", "B -3.76 3.62 -0.05", "N -2.51 2.90 -0.14", "B 0.00 -2.92 0.25", "H 0.00 -1.73 0.32", "H -1.70 -0.98 0.50", "H -1.41 0.81 -0.09", "H 0.01 2.01 -0.80", "H 1.52 0.86 -0.49", "H 1.68 -0.97 0.02"], "top_of_the_path": ["Ir -0.81 1.34 1.40", "B -1.27 3.63 -0.25", "N -0.01 2.95 -0.42", "N -1.26 5.06 -0.15", "N 2.55 -1.47 -0.02", "B 2.54 1.46 -0.35", "N 3.76 0.73 -0.19", "B 1.26 3.63 -0.29", "N 2.51 2.89 -0.30", "B 3.75 -0.72 -0.09", "N -3.75 0.72 0.19", "B -2.51 -2.90 0.29", "N -1.25 -3.62 0.26", "B -3.76 -0.73 0.26", "N -2.57 -1.49 0.38", "B -2.51 1.47 0.18", "B -3.76 3.62 -0.05", "N -2.51 2.90 -0.13", "B 0.00 -2.92 0.25", "H 0.00 -1.73 0.33", "H -1.70 -0.99 0.49", "H -1.41 0.78 -0.19", "H 0.01 2.02 -0.81", "H 1.52 0.87 -0.55", "H 1.68 -0.96 -0.01"]}, "notes_on_the_results": {"doubts": ["The top is a crossing of two electronic states, and not a smooth saddle. Other functionals would put that crossing elsewhere, so their single points there are probably too low."]}, "run_times": ["relaxation with r²SCAN+rVV10 in our DFT code (2 atoms): 4 s on 8 vCPUs (AMD EPYC).", "starting structures, relaxed by the learned potential PET-MAD-S 1.6 (72 atoms): 82 s on 4 vCPUs (AMD EPYC).", "r²SCAN+rVV10 relaxations in our DFT code, with searches for lower electronic states, 17 runs (72 to 73 atoms): 33 to 551 s each on 16 vCPUs (AMD EPYC).", "a search for resting places and paths, by the learned potential PET-MAD-S 1.6 (73 atoms): 4,460 s on 8 vCPUs (AMD EPYC).", "r²SCAN+rVV10 climbing elastic band in our DFT code, with a search for lower electronic states at its top, 6 runs (73 atoms): 1,220 to 4,062 s each on 16 vCPUs (AMD EPYC).", "single points in our DFT code, with searches for lower electronic states, by r²SCAN+rVV10, rev-vdW-DF2, RPBE, 4 runs (1 to 73 atoms): 97 to 298 s each on 16 vCPUs (AMD EPYC).", "HSE06+rVV10 single point in our DFT code, started from r²SCAN+rVV10's, with searches for lower electronic states, 4 runs (1 to 73 atoms): 27 to 56 s each on one H200.", "single points in our DFT code, with searches for lower electronic states, by r²SCAN+rVV10 (72 atoms): 36 s on 16 vCPUs (AMD EPYC).", "r²SCAN+rVV10 relaxation of the solid metal in our DFT code (1 atoms): 9 s on 8 vCPUs (AMD EPYC)."]}